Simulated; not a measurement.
{"material": "WTe₂ on HfS₂", "family": "stacked monolayers of transition-metal dichalcogenides", "design": {"first": "HfS2", "second": "WTe2"}, "what": "The band offsets of one monolayer on another. The barrier for an electron is the second sheet's conduction edge less the first's, and for a hole the first's valence edge less the second's. Where a sheet's two faces are of different elements, the one named last faces the other sheet. A polar sheet's free structure may be given either way up. No sheet's stability was tested. Structures are Cartesian, in Å.", "method": "Each free sheet is relaxed in r²SCAN+rVV10 within its structure type, after a rough relaxation in PBEsol. Its band edges against the vacuum are HSE06's, with r²SCAN's shift by spin–orbit coupling. A slightly strained common cell, relaxed in r²SCAN+rVV10, adds the dipole that joining makes. It stands for a twisted or incommensurate stack, on which the spacing and binding depend. The sheets' mixing of states and screening of each other are left out, as are excitons, and an alloy is one ordered cell. All is in VASP, without spin polarisation.", "check_against_measurements": {"summary": "Five measured barriers for electrons, all between dichalcogenides of Mo, W or Pt, were missed by 0.07 eV on average, and the difference between two that share a sheet by 0.13 eV, against 0.29 for predicting no change. Three are differences of excitons' energies that neglect their binding, so are probably too small (Baranowski 2017, Catanzaro 2023, Zhao 2024), one is converted from a valence offset (Li 2021, with Goryca 2019's gaps), and the only one from tunnelling spectra was missed by 0.26 eV (Zhang 2025). No polar sheet, no sheet of Zr, Hf or Pd, and no gap or binding energy was checked.", "properties": {"barrier for electrons": {"bar": "missed, with only five measured junctions and four independent changes, where it asks for six of each (their error in a change was 0.13 eV, against 0.29 for predicting none)", "least_change_taken_as_resolved": "0.3 eV"}}, "failed": {"barrier for holes": "an error in a change of 1.12 eV, against a bar of 0.35 and 1.07 for predicting no change, mostly through three doubtful measurements among nine"}}, "warnings": ["This is the prismatic form of WTe₂. The monolayer that is grown has the distorted 1T′ structure instead, with a far smaller gap (Tang et al., arXiv:1703.03151)."], "caution": "Some of these results are doubtful; see the notes after them.", "first": {"name": "HfS2", "formula": "HfS2", "structure_type": "octahedra, like CdI₂", "edges_against_the_facing_vacuum_eV": {"r2SCAN": {"valence": -6.692, "conduction": -5.065}, "HSE06": {"valence": -6.999, "conduction": -4.911}, "HSE06_with_spin_orbit_shift": {"valence": -6.925, "conduction": -4.918}}, "edges_in_this_cell's_zone": ["Γ", "M"], "gap_eV": 2.007, "least_direct_gap_eV": 2.883, "vacuum_rise_from_far_to_facing_side_eV": 0.0, "before_relaxing": {"symbols": ["S", "Hf", "S"], "cell": [[3.6465, 0.0, 0.0], [-1.82325, 3.157962, 0.0], [0.0, 0.0, 16.877623]], "positions": [[-0.0, 2.105308, 7.0], [0.0, 0.0, 8.438812], [1.82325, 1.052654, 9.877623]]}, "relaxed": {"symbols": ["S", "Hf", "S"], "cell": [[3.628752, 0.0, 0.0], [-1.814376, 3.142591, 0.0], [0.0, 0.0, 16.875097]], "positions": [[-0.0, 2.095061, 7.0], [-0.0, 0.0, 8.437548], [1.814376, 1.04753, 9.875097]]}}, "second": {"name": "WTe2", "formula": "WTe2", "structure_type": "trigonal prisms, like MoS₂", "edges_against_the_facing_vacuum_eV": {"r2SCAN": {"valence": -4.834, "conduction": -3.668}, "HSE06": {"valence": -4.999, "conduction": -3.532}, "HSE06_with_spin_orbit_shift": {"valence": -4.718, "conduction": -3.578}}, "edges_in_this_cell's_zone": ["K", "K"], "gap_eV": 1.139, "least_direct_gap_eV": 1.139, "vacuum_rise_from_far_to_facing_side_eV": -0.0, "before_relaxing": {"symbols": ["Te", "W", "Te"], "cell": [[3.6025, 0.0, 0.0], [-1.80125, 3.119857, 0.0], [0.0, 0.0, 17.598054]], "positions": [[-0.0, 2.079904, 7.0], [0.0, 0.0, 8.799027], [-0.0, 2.079904, 10.598054]]}, "relaxed": {"symbols": ["Te", "W", "Te"], "cell": [[3.541878, 0.0, 0.0], [-1.770939, 3.067357, 0.0], [0.0, 0.0, 17.598324]], "positions": [[-0.0, 2.044904, 7.0], [-0.0, 0.0, 8.799162], [-0.0, 2.044904, 10.598324]]}}, "alignment": "type III, with the conduction edge of HfS₂ 0.01 eV below the valence edge of WTe₂", "barriers_from_first_into_second_eV": {"electron": 1.15, "hole": -2.017}, "stack": {"principal_strains": [[-0.0119, -0.0119], [0.0123, 0.0123]], "spacing_A": 3.601, "rigid_binding_meV_per_A2": 15.89, "rise_of_second_sheet_by_the_dipole_eV": -0.19, "before_relaxing": {"symbols": ["S", "Hf", "S", "S", "Hf", "S", "S", "Hf", "S", "S", "Hf", "S", "S", "Hf", "S", "S", "Hf", "S", "S", "Hf", "S", "Te", "W", "Te", "Te", "W", "Te", "Te", "W", "Te", "Te", "W", "Te", "Te", "W", "Te", "Te", "W", "Te", "Te", "W", "Te"], "cell": [[9.486547, 0.0, 0.0], [-4.743274, 8.215592, 0.0], [0.0, 0.0, 23.965421]], "positions": [[4.065663, 0.782437, 7.0], [6.098495, 1.173656, 8.437548], [4.743274, 2.738531, 9.875097], [3.388052, 4.303405, 7.0], [5.420884, 4.694624, 8.437548], [4.065663, 6.259499, 9.875097], [0.67761, 1.956093, 7.0], [2.710442, 2.347312, 8.437548], [1.355221, 3.912187, 9.875097], [2.710441, 7.824374, 7.0], [0.0, 0.0, 8.437548], [8.131327, 1.564875, 9.875097], [-1e-06, 5.477061, 7.0], [2.032831, 5.86828, 8.437548], [0.67761, 7.433155, 9.875097], [6.776105, 3.129749, 7.0], [-0.677611, 3.520968, 8.437548], [-2.032832, 5.085843, 9.875097], [-3.388054, 6.650718, 7.0], [-1.355222, 7.041936, 8.437548], [2.032832, 0.391219, 9.875097], [2.342831, 5.255844, 16.965421], [1.66522, 7.211936, 15.166259], [2.342831, 5.255844, 13.367097], [5.053273, 2.908531, 16.965421], [4.375663, 4.864624, 15.166259], [5.053273, 2.908531, 13.367097], [7.763716, 0.561219, 16.965421], [7.086105, 2.517312, 15.166259], [7.763716, 0.561219, 13.367097], [-1.045222, 4.082187, 16.965421], [-1.722832, 6.03828, 15.166259], [-1.045222, 4.082187, 13.367097], [1.665221, 1.734875, 16.965421], [0.98761, 3.690968, 15.166259], [1.665221, 1.734875, 13.367097], [-0.367611, 7.603156, 16.965421], [3.698053, 1.343656, 15.166259], [-0.367611, 7.603156, 13.367097], [5.730883, 6.4295, 16.965421], [0.31, 0.17, 15.166259], [5.730883, 6.4295, 13.367097]]}, "relaxed": {"symbols": ["S", "Hf", "S", "S", "Hf", "S", "S", "Hf", "S", "S", "Hf", "S", "S", "Hf", "S", "S", "Hf", "S", "S", "Hf", "S", "Te", "W", "Te", "Te", "W", "Te", "Te", "W", "Te", "Te", "W", "Te", "Te", "W", "Te", "Te", "W", "Te", "Te", "W", "Te"], "cell": [[9.486547, 0.0, 0.0], [-4.743274, 8.215592, 0.0], [0.0, 0.0, 24.083245]], "positions": [[4.064432, 0.780166, 7.001349], [6.098424, 1.173258, 8.456518], [4.741541, 2.73751, 9.906132], [3.386543, 4.305599, 7.001373], [5.421346, 4.695047, 8.456795], [4.065488, 6.260484, 9.917925], [0.678777, 1.955897, 7.000584], [2.710406, 2.347698, 8.456391], [1.354499, 3.909977, 9.918487], [2.711095, 7.825124, 7.000529], [0.000175, -0.000235, 8.457352], [8.132893, 1.56724, 9.913238], [3.2e-05, 5.476688, 7.001275], [2.032967, 5.868689, 8.456175], [0.682294, 7.433679, 9.913279], [6.77807, 3.130304, 7.00161], [-0.677221, 3.520447, 8.456028], [-2.035725, 5.088463, 9.916456], [-3.388762, 6.650238, 7.0], [-1.356012, 7.041966, 8.456678], [2.032729, 0.388412, 9.916229], [2.343066, 5.255864, 17.082392], [1.663562, 7.210995, 15.299973], [2.3426, 5.256557, 13.512679], [5.05333, 2.908516, 17.083158], [4.376214, 4.865285, 15.299196], [5.05558, 2.90961, 13.522862], [7.763355, 0.561215, 17.082776], [7.087279, 2.51722, 15.300177], [7.761584, 0.557177, 13.516442], [-1.045033, 4.082295, 17.083245], [-1.722032, 6.03705, 15.29962], [-1.042478, 4.080513, 13.513784], [1.665027, 1.734695, 17.08275], [0.987746, 3.691635, 15.299707], [1.663971, 1.737995, 13.51403], [-0.367755, 7.603216, 17.083067], [3.697307, 1.344337, 15.300567], [-0.371113, 7.603286, 13.516563], [5.730933, 6.42959, 17.082295], [0.308502, 0.169814, 15.298952], [5.733095, 6.429805, 13.512153]]}}, "notes_on_the_results": {"warnings": ["Whatever its alignment is said to be, the junction has next to no gap, by HSE06's or r²SCAN's edges or at the k-points of the strained stack. Electrons can then cross between the sheets, which the stack's coarse k-mesh counts badly, so the dipole, the barriers and the type of alignment are unreliable."]}, "run_times": ["r²SCAN+rVV10 relaxation of a free sheet in VASP, on 9×9 k-points, 2 runs (3 atoms): 265 to 290 s each on 16 vCPUs (Intel Xeon).", "r²SCAN and HSE06 bands of a free sheet in VASP, on 18×18 k-points, 2 runs (3 atoms): 206 to 364 s each on 16 vCPUs (AMD EPYC, Intel Xeon).", "r²SCAN bands of a free sheet with spin–orbit coupling in VASP, on 36×36 k-points, 2 runs (3 atoms): 452 to 525 s each on 16 vCPUs (AMD EPYC).", "r²SCAN+rVV10 search for the stack's spacing in VASP, on 3×3 k-points (42 atoms): 2,791 s on 16 vCPUs (AMD EPYC).", "r²SCAN+rVV10 relaxation of the stack in VASP, on 3×3 k-points (42 atoms): 1,454 s on 16 vCPUs (AMD EPYC).", "r²SCAN+rVV10 energy and dipole of the stack in VASP, on 3×3 k-points (42 atoms): 534 s on 16 vCPUs (AMD EPYC).", "r²SCAN+rVV10 energy and dipole of the stack's lower sheet in VASP, on 3×3 k-points (21 atoms): 571 s on 16 vCPUs (Intel Xeon).", "r²SCAN+rVV10 energy and dipole of the stack's upper sheet in VASP, on 3×3 k-points (21 atoms): 390 s on 16 vCPUs (Intel Xeon)."]}